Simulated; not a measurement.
{"formula": "Cr5B3", "space_group": "I4/mcm", "property": "relaxed structure and ground state", "method": {"name": "r²SCAN0", "program": "dft", "in_general": "The crystal is relaxed with density functional theory in a plane-wave PAW code, using r²SCAN0, a hybrid of r²SCAN with a quarter of exact exchange, with spin. DFT starts from a learned potential's guess (PET-MAD or PET-OMat) where that lies near the starting structure, and from the starting structure too where the guess goes far. A few collinear magnetic orders are tried wherever a moment survives, and the relaxation keeps the starting symmetry unless such an order lowers it. All this is at 0 K, for perfectly ordered crystals, without zero-point energy, spin–orbit coupling, a Hubbard U or long-range dispersion forces. Here r²SCAN relaxes each crystal first and searches its magnetic orders. r²SCAN0 then relaxes it again on a coarser k-mesh, and its energy is corrected to the usual mesh by the change that r²SCAN shows between the two. In HSE06, where we tested it, that leaves an error of about 2 meV per atom in an insulator, and up to 20 in a metal. Where both functionals give a crystal no moments and a gap of over 0.15 eV, and r²SCAN shows that the coarser mesh displaces its structure, that is corrected in the same way.", "caveats": ["In a magnetic alloy or element, r²SCAN0 has several states of the d orbitals, and one of lower symmetry may lie below this one. In our tests in HSE06 one did in four of eight such metals, by 0.04 to 0.21 eV per atom."]}, "notes": ["In a magnetic alloy or element, r²SCAN0 has several states of the d orbitals, and one of lower symmetry may lie below this one. In our tests in HSE06 one did in four of eight such metals, by 0.04 to 0.21 eV per atom.", "r²SCAN0 began from r²SCAN's result, and ran on a coarser k-mesh. Its energy is corrected to the usual mesh by the change that r²SCAN shows between the two, which in a metal leaves it uncertain by 5 to 20 meV per atom."], "structure": {"cell": {"a": 5.486, "c": 10.089}, "sites": [["Cr", "4c", 0, 0, 0], ["Cr", "16l", 0.1722, 0.6722, 0.1445], ["B", "4a", 0, 0, 0.25], ["B", "8h", 0.3863, 0.8863, 0]], "relaxed_in": "r²SCAN0", "starting_structure": "a calculated one from the Materials Project", "before_relaxation": {"space_group": "I4/mcm", "cell": {"a": 5.41, "c": 9.864}, "sites": [["Cr", "4c", 0, 0, 0], ["Cr", "16l", 0.1711, 0.6711, 0.146], ["B", "4a", 0, 0, 0.25], ["B", "8h", 0.3819, 0.8819, 0]]}}, "values": {"volume_Å3_per_atom": 9.49, "density_g_per_cm3": 6.4, "formation_energy_eV_per_atom": 0.315, "band_gap_eV": 0.0, "magnetic_order": "ferrimagnetic", "net_spin_moment_μB_per_formula_unit": 2.05, "largest_atomic_spin_moment_μB": 2.57}, "notes_on_the_results": {"notes": ["Relaxed Cr₅B₃: space group I4/mcm, 16 atoms in the primitive cell, 9.49 Å³ per atom, 6.40 g/cm³", "Neighbours: Cr1 has 6 B (4 at 2.21 and 2 at 2.52 Å) and 8 Cr at 2.50 Å [CrB₆ octahedron, uneven bonds]. Cr2 has 5 B (2 at 2.17, 1 at 2.21 and 2 at 2.29 Å) and 11 Cr at 2.45 to 2.92 Å. B1 has 10 Cr (8 at 2.29 and 2 at 2.52 Å). B2 has 1 B at 1.76 Å and 8 Cr (4 at 2.17 and 4 at 2.21 Å).", "Formation energy: 0.315 eV per atom, from antiferromagnetic bcc Cr (space group Im-3m) and α-rhombohedral B (space group R-3m).", "Magnetism: ferrimagnetic, with a net moment of 2.05 μB per formula unit (μ₀M = 0.315 T). Spins are parallel out to 2.45 Å, and opposed in all of the Cr1–Cr2 pairs at 2.50 Å and in none of the Cr2–Cr2 pairs at 2.67 Å. The moments within atomic spheres, whose radii are about 0.4 of each atom's shortest bond and so grow with it, are Cr1 −2.57, Cr2 1.31, B1 −0.17, B2 −0.12 μB. r²SCAN gives smaller moments or none. These came from a start with parallel high spins in r²SCAN0, which ended 176 meV per atom below its run from r²SCAN's state, before any atom moved. Opposed spins of that size weren't tried, so they may lie lower.", "r²SCAN had relaxed the crystal to 9.02 Å³ per atom.", "Band gap (r²SCAN0): none, so it is a metal."]}, "run_times": {"this_calculation": ["The learned potential PET-OMat, first guess at the structure, which DFT may not use (16 atoms): 9 s on 4 vCPUs (AMD EPYC).", "r²SCAN single point, 20 runs: from 7 s (16 atoms, 245 k-points, light settings) to 1.7 min (32 atoms, 128 k-points, spin-polarised, light settings) on 4 vCPUs, summing to 9.4 min.", "r²SCAN single point, 7 runs (spin-polarised): from 11 s to 55 s (both of those: 32 atoms, 128 k-points, light settings) on 16 vCPUs, summing to 2.6 min.", "r²SCAN single point (16 atoms, 245 k-points, spin-polarised, light settings): 3 s on one H100 GPU.", "r²SCAN relaxation, 3 runs (16 atoms, 245 k-points, spin-polarised): from 36 s (6 steps) to 62 s (9 steps) on 16 vCPUs (AMD EPYC), summing to 2.6 min.", "r²SCAN relaxation, 3 runs (16 atoms, 245 k-points, spin-polarised): from 27 s (6 steps) to 95 s (8 steps) on 4 vCPUs, summing to 3.2 min.", "r²SCAN single point, 2 runs (16 atoms, 200 k-points, spin-polarised, light settings): 40 to 83 s each on 4 vCPUs (AMD EPYC).", "r²SCAN single point (16 atoms, 200 k-points, spin-polarised, light settings): 39 s on 16 vCPUs (Intel Xeon 6975P-C).", "r²SCAN0 single point, 3 runs (16 atoms, 75 k-points): from 89 s to 6.5 min (spin-polarised) on 16 vCPUs (AMD EPYC), summing to 14 min.", "r²SCAN0 relaxation (16 atoms, 75 k-points, spin-polarised, 7 steps): 20 min on 16 vCPUs (Intel Xeon).", "Together these used 12 vCPU-hours and 3 s of an H100."]}}